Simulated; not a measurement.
{"formula": "MnMoS4", "space_group": "Cmm2", "property": "magnetocrystalline anisotropy and orbital moments", "method": {"name": "r²SCAN with spin–orbit coupling, by second variation with a local stand-in for r²SCAN's exchange–correlation kernel in the spins' response", "program": "dft", "known_error": "Our tests hardly cover such a crystal, and so don't give its error."}, "notes": ["Orbital moments are means over a site's atoms, within atomic spheres, in second variation, and positive where parallel to the atom's spin.", "With 4d and 5d ions we have set three insulators against measurements, whose sizes are uncertain by a factor of two or three. For SrRu₂O₆ and NaOsO₃ r²SCAN gave the measured easy axis, but a smaller size, by up to about five times, or fifteen with canting left out. For (NH₄)₂ReF₆, with rubidium standing in for its ammonium, it gave about twice the size that a powder's susceptibility suggests, and the other sign.", "The finest k-mesh has 1,080 points, with 122 empty bands and a smearing of 0.05 eV.", "The anisotropy is for 0 K, and includes the dipolar energy. We haven't tested the orbital moments against measurements.", "An element's sites are numbered as they come in the structure.", "The remaining notes are on the crystal's structure and ground state.", "r²SCAN+rVV10 can choose the wrong magnetic order, or give one to a crystal that really has none."], "caution": "Some of these results are doubtful; see the notes after them.", "structure": {"cell": {"a": 3.231, "b": 12.236, "c": 5.384}, "sites": [["Mn", "2a", 0, 0, 0], ["Mo", "2b", 0, 0.5, 0.4942], ["S", "4e", 0, 0.1227, 0.6728], ["S", "4e", 0, 0.3798, 0.1503]], "relaxed_in": "r²SCAN+rVV10", "starting_structure": "a calculated one from the Open Quantum Materials Database"}, "values": {"anisotropy_constant_MJ_per_m3": 0.04, "anisotropy_energy_meV_per_magnetic_atom": 0.013, "easy_axis": "a", "hard_axis": "b", "direction_is_clear_of_the_known_error": false, "orbital_moments_μB": {"spins along a": {"Mn": -0.003, "Mo": -0.01, "S2": 0.002}, "spins along c": {"Mn": -0.007, "Mo": -0.006, "S2": 0.0}}}, "ground_state": {"method": "r²SCAN+rVV10", "program": "dft", "energy_above_hull_meV_per_atom": 188, "magnetic_order": "antiferromagnetic"}, "notes_on_the_results": {"notes": ["In the calculated order, spins are opposed in all of the Mn–Mo pairs at 3.11 Å and in all at 3.17 Å. The real crystal's pattern can be another.", "These values may be far off, even in sign, since it is an insulator whose Mn has three d electrons, but doesn't lie in an octahedron of anions.", "Spin–orbit coupling is added to the collinear state by second variation. In r²SCAN the spin moments within atomic spheres are Mn ±2.12, Mo ±0.52, S1 ±0.04, S2 ±0.10 μB. The magnetic atoms are taken to be those of Mn and Mo. Without spin–orbit coupling, and on a rough k-mesh, the gap is about 0.3 eV.", "The easiest direction comes out as a. Spins along c cost 0.0134 meV per magnetic atom more, and along b, the hardest, 0.1556. The barrier between the first two is K = 0.040 MJ/m³, to within about 0.002 from the k-points and their smearing. K is less than semilocal functionals usually miss by in an insulator, so which direction is easier isn't settled.", "In meV per magnetic atom, the energy along c less that along a is made of −0.0018 from spin–orbit coupling in second variation and +0.0152 from the dipolar fields of every atom's moment, an anion's too (without a sample's shape). Half the change in each element's spin–orbit energy is Mn −0.0048, Mo −0.0010, S +0.0030. That splits what two elements cause together equally between them, and would add up to the first part if second order were exact. Here the shares add up to −0.0028, which is far from it, so they are at best a rough guide to which element causes the anisotropy.", "The DFT code's own check of how the spins respond is poor here, so second variation may be far off a self-consistent result.", "The remaining notes are on the crystal's structure and ground state.", "Calculated moments can open a gap as narrow as this crystal's in one that is really a metal, as r²SCAN's do in TaSe₂, though a real gap may also be wider."]}, "run_times": {"this_property": ["r²SCAN single point with force-theorem magnetic anisotropy, 2 runs (12 atoms, 135 k-points, spin-polarised): 75 s and 7.4 min (1,080-point k-mesh for the non-self-consistent bands) on 16 vCPUs (Intel Xeon).", "pymatgen, Ewald sums of magnetic dipoles: 1 s on 4 vCPUs (AMD EPYC).", "Together these used 2.3 vCPU-hours."]}}